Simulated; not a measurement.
{"formula": "Ba3Fe2O5Te", "space_group": "P4/mmm", "property": "orbital make-up of the electronic states", "method": {"name": "r²SCAN, with Löwdin's projections of the states", "program": "our DFT code", "known_error": "In our tests on 61 crystals, our DFT code and VASP agreed within 0.05 eV on a centre and 1 point on a share nine times in ten, but another choice of orbitals often changes a share by 10 to 60% of itself, and typically moves a centre by 0.1 eV, or by 0.3 for an early metal's d and 0.7 for a metal's p."}, "notes": ["Our DFT code projects the states on free atoms' orbitals, made orthogonal by Löwdin's method, and our own script averages over energy, so counts and shares are approximate.", "A shell's centre is the mean energy of the middle 80% of its filled states, over all its element's atoms, and its marks are the means around their 10% and 90% points. Its count includes its share of the bonds, so a formally empty shell has one too.", "What a shell has below the lowest energy that is counted, as in the 2s bands of N, O and F, is left out, so its count can be short.", "Energies are from the valence-band top, and states are counted down to −12 eV, or −17 for Ba 5p and Te 5s. A shell may have gaps between its marks, so its centre is a mean and needn't be a level. Weight in a distant band can pull a mark far out, and the centre too.", "The shares of the highest filled and the lowest empty state are means over any states that are degenerate with them. Those within 0.3 eV can differ, since a flatter band nearby can outweigh that state.", "The rest of the states lies in shells that aren't named, such as most elements' outer s, or in no orbital, as between the atoms. Most metals' empty p shells aren't projected on, so their neighbours' counts and shares take in part of that weight.", "The empty d shell of Ba is projected on for the shares, and not for the counts.", "The d shell of Ba is wide enough to take in part of the neighbours' states, so its weight in the filled states can be too high.", "These states are calculated without spin–orbit coupling, which would split Ba 5p and Te 5p, and could mix or swap the make-up of the band edges.", "The remaining notes are on the crystal's structure and ground state.", "The ground state's two gaps alone don't show whether spin–orbit coupling has inverted the bands.", "With spin–orbit coupling a gap in r²SCAN is usually too narrow, unless the bands are inverted, so it needn't be nearer the real one than the gap without.", "r²SCAN can choose the wrong magnetic order, or give one to a crystal that really has none."], "caution": "The crystal's structure or ground state is in some doubt; see the notes after the results.", "values": {"filled_shells": {"Ba 5p": {"electrons_per_atom": 5.9, "centre_eV": -12.44, "lower_mark_eV": -12.9, "upper_mark_eV": -11.3}, "Fe 3d": {"electrons_per_atom": 5.9, "centre_eV": -5.21, "lower_mark_eV": -6.8, "upper_mark_eV": -2.3}, "O 2p": {"electrons_per_atom": 5.2, "centre_eV": -3.74, "lower_mark_eV": -6.4, "upper_mark_eV": -2.2}, "Te 5s": {"electrons_per_atom": 1.8, "centre_eV": -9.73, "lower_mark_eV": -11.2, "upper_mark_eV": -9.6}, "Te 5p": {"electrons_per_atom": 5.3, "centre_eV": -1.45, "lower_mark_eV": -2.5, "upper_mark_eV": -0.2}}, "shares_within_0.3_eV_of_the_valence_band_top_percent": {"Te 5p": 82, "Ba 5d": 13, "O 2p": 2, "the rest": 2}, "shares_within_0.3_eV_of_the_conduction_band_bottom_percent": {"Fe 3d": 83, "O 2p": 13, "Ba 5d": 2, "the rest": 2}, "shares_of_the_highest_filled_state_percent": {"Te 5p": 83, "Ba 5d": 14, "O 2p": 1, "the rest": 1}, "shares_of_the_lowest_empty_state_percent": {"Fe 3d": 87, "O 2p": 9, "Ba 5d": 2, "the rest": 2}}, "structure": {"cell": {"a": 4.048, "c": 12.009}, "sites": [["Ba", "1a", 0, 0, 0], ["Ba", "2g", 0, 0, 0.3276], ["Fe", "2h", 0.5, 0.5, 0.156], ["O", "1c", 0.5, 0.5, 0], ["O", "4i", 0, 0.5, 0.1792], ["Te", "1d", 0.5, 0.5, 0.5]], "relaxed_in": "r²SCAN", "starting_structure": "a calculated one from the Materials Project"}, "ground_state": {"method": "r²SCAN", "program": "our DFT code", "energy_above_hull_meV_per_atom": 29, "magnetic_order": "antiferromagnetic"}, "notes_on_the_results": {"notes": ["The highest energy at which Ba 5p holds most of the states is −11.96 eV, and the next band begins 2.00 eV above that.", "The remaining notes are on the crystal's structure and ground state.", "Without a U, the gap in r²SCAN of a compound with moments on an open d shell can be several times too narrow."]}, "run_times": {"this_property": ["Our DFT code, r²SCAN single point with density of states, 2 runs (22 atoms, 75 k-points, 500-point k-mesh for the density of states, spin-polarised): 59 to 66 s each on 16 vCPUs (AMD EPYC).", "Of these, the runs added for the analysis of the shells (methods run: r²SCAN) used 16 vCPU-minutes.", "Of these, the runs added for the analysis of the band edges (methods run: r²SCAN) used 18 vCPU-minutes.", "A calculation may also rest on runs that weren't added for it."]}}